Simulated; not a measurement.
{"formula": "Cu3FeS4", "space_group": "I-42m", "property": "band gap", "method": {"name": "HSE06, without phonons or spin–orbit coupling", "program": "dft"}, "notes": ["HSE06 exaggerates a metal's splitting of the spins, and can make a half-metal of one that really has no such gap, or no moments.", "The calculation keeps the crystal's symmetry, so it could miss a gap that needs orbitals or charges to order, or atoms to pair.", "The remaining notes are on the crystal's structure and ground state.", "Without a U, r²SCAN can turn an insulating sulfide or selenide with moments into a metal, as r²SCAN did GaV₄S₈ in our tests, though most such metals had no gap in HSE06 either.", "r²SCAN can give a metal moments that are too large, or that the real one lacks, and can choose the wrong order."], "caution": "Some of these results are doubtful; see the notes after them.", "values": {"band_gap_eV": 0.0, "gap_of_one_spin_eV": 1.72}, "structure": {"cell": {"a": 5.217, "c": 10.362}, "sites": [["Cu", "2a", 0, 0, 0], ["Cu", "4d", 0, 0.5, 0.25], ["Fe", "2b", 0, 0, 0.5], ["S", "8i", 0.2477, 0.2477, 0.3758]], "relaxed_in": "r²SCAN", "starting_structure": "a calculated one from the Materials Project"}, "ground_state": {"method": "r²SCAN", "program": "dft", "energy_above_hull_meV_per_atom": 5, "band_gap_eV": 0.0, "magnetic_order": "ferromagnetic"}, "notes_on_the_results": {"notes": ["It is a half-metal in HSE06: the minority spin has a gap of 1.72 eV, with the Fermi level about 0.2 eV above the gap's lower edge.", "In r²SCAN it isn't a half-metal."], "on_the_method": {"known_error": "In our tests HSE06 and r²SCAN disagreed on which magnets are half-metals, as on Co₂MnSi and Co₂FeSi, and we have no test of one spin's gap against measurement."}}, "run_times": {"this_property": ["HSE06 single point with band energies, 2 runs (8 atoms, 5×5×5 k-mesh, bands at 8 k-points, spin-polarised): 4.8 to 6.5 min each on 16 vCPUs (AMD EPYC).", "PBEsol+U single point, 4 runs (8 atoms, 16 k-points, spin-polarised): 3 to 4 s each on 4 vCPUs (AMD EPYC), summing to 14 s.", "PBEsol+U search for the lowest filling of the orbitals (8 atoms, 16 k-points, spin-polarised, light settings): 5 s on 4 vCPUs (AMD EPYC).", "Together these used 3.1 vCPU-hours."]}}